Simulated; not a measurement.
{"formula": "AgGaS2", "space_group": "I-42d", "property": "pair of antisites", "of": {"defect": "Ag and Ga on each other's sites", "charge": 0}, "method": {"name": "r²SCAN supercell, relaxed in a fixed cell", "program": "dft", "known_error": "It wasn't checked against measurement; in seven tests a larger cell changed it by up to 0.34 eV, and may change it by more where the two atoms aren't neighbours or leave their sites."}, "notes": ["Two nearby atoms of unlike elements, from among Ag and Ga, were exchanged in a supercell of 64 atoms that repeats every 11.5 Å, and all atoms were relaxed in the fixed cell.", "Only the neutral defect was calculated, though in a crystal with a gap a charged one may cost less.", "The remaining notes are on the crystal's structure and ground state.", "r²SCAN puts Cu's and Ag's filled d levels too high, so such a compound's gap is typically 0.6 to 1.1 eV too narrow, and can close."], "values": {"energy_to_exchange_two_nearby_atoms_eV": 1.85}, "structure": {"cell": {"a": 5.756, "c": 10.392}, "sites": [["Ag", "4a", 0, 0, 0], ["Ga", "4b", 0, 0, 0.5], ["S", "8d", 0.2893, 0.25, 0.125]], "relaxed_in": "r²SCAN", "starting_structure": "a calculated one from the Materials Project"}, "ground_state": {"method": "r²SCAN", "program": "dft", "energy_above_hull_meV_per_atom": 0, "magnetic_order": "none"}, "notes_on_the_results": {"notes": ["The cheapest pair is Ag–Ga (4.07 Å), whose exchange takes 1.85 eV.", "The mean distance to the atoms that were nearest to each site goes from 2.56 to 2.34 Å with Ga on Ag's site (4 S) and from 2.29 to 2.49 Å with Ag on Ga's site (4 S).", "The crystal's gap in r²SCAN is 1.57 eV, and the swap leaves 4.0 electrons in it, about 0.4 eV above the valence band.", "A learned potential (PET-OMat) gave DFT its first guesses, and found no other low minimum by pushing the atoms around this pair, leaving aside any in which it goes back. Also relaxed: Ag–Ga (3.88 Å), 0.09 eV higher.", "The remaining notes are on the crystal's structure and ground state.", "The crystal's relaxation began in space group Cc with 8 atoms in the primitive cell, and ended within 0.03 Å of the higher symmetry of space group I-42d."]}, "run_times": {"this_property": ["The learned potential PET-OMat, relaxations of a supercell with an antisite pair (64 atoms, 2 defect positions): 42 s on 16 vCPUs (AMD EPYC).", "r²SCAN relaxation in a fixed cell, 3 runs (64 atoms, 9 k-points): from 40 s (5 steps) to 94 s (7 steps) on 16 vCPUs (AMD EPYC), summing to 3.1 min.", "r²SCAN single point, 6 runs (64 atoms): from 45 s to 81 s (both of those: 12 k-points) on 16 vCPUs, summing to 5.8 min.", "r²SCAN single point, 2 runs (8 atoms): 8 s (72 k-points) and 10 s (96 k-points) on 4 vCPUs (AMD EPYC).", "Together these used 2.6 vCPU-hours.", "Its runs, timed or not, include those on the perfect crystal."]}}